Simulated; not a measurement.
{"formula": "TmPO4", "space_group": "I4_1/amd", "property": "the elastic constants, and the bulk, shear and Young's moduli", "method": {"name": "small strains, starting from the crystal as relaxed in BLYP", "program": "our DFT code", "run_in": "BLYP", "as_run": ["Our DFT code strained the relaxed crystal, in BLYP."], "by_quantity": ["bulk modulus: BLYP, Hill's mean"], "in_general": "The cell is strained slightly along each independent direction, its atoms are relaxed, and the elastic constants are read from the stresses, in the ground state's own method and magnetic order. The moduli are Hill's means for a dense polycrystal at 0 K. They say how a perfect crystal gives at first, and nothing of when it yields or breaks. Our DFT code, VASP or ABINIT gives the forces and stresses, and our own scripts fit the constants to them. Outside our DFT code they also relax the atoms, and they correct VASP's stress for its cutoff.", "caveats": ["Our PAW files hold the 4f electrons of Tm in the core, as those of a trivalent ion, so its 4f moments and levels are left out unless a method treats that shell by name."]}, "notes": ["Our DFT code strained the relaxed crystal, in BLYP."], "caution": "Some of these results are doubtful; see the notes after them.", "values": {"bulk_modulus_in_GPa": 135, "shear_modulus_in_GPa": 67, "Young's_modulus_in_GPa": 172}, "structure": {"origin_choice": 2, "cell": {"a": 6.938, "c": 6.046}, "sites": [["Tm", "4a", 0, 0.75, 0.125], ["P", "4b", 0, 0.25, 0.375], ["O", "16h", 0, 0.0752, 0.2128]], "relaxed_in": "BLYP", "starting_structure": "a measured one from the Crystallography Open Database"}, "notes_on_the_results": {"notes": ["Elastic constants in GPa (atoms relaxed under strains of about 1%, x along a and y in the plane of a and b): C₁₁ = 246, C₁₂ = 26.1, C₁₃ = 92.7, C₃₃ = 354, C₄₄ = 75.0, C₆₆ = 23.7.", "A polycrystal, by Hill's mean: bulk modulus 135 GPa, shear modulus 66.7 GPa, Young's modulus 172 GPa, Poisson's ratio 0.29. The crystal is so anisotropic that the mean is only a rough guide, since Reuss's and Voigt's bounds put the shear modulus between 56.4 and 77.0 GPa."]}, "run_times": {"this_calculation": ["Our DFT code, BLYP relaxation in a fixed cell for the elastic constants, 4 runs (12 atoms, 5×5×5 k-mesh): from 11 s (4 steps) to 22 s (6 steps) on 4 vCPUs (AMD EPYC), summing to 65 s."]}}